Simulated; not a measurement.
{"formula": "AgZn2GaSe4", "space_group": "I-42m", "property": "second-order optical susceptibility", "method": {"name": "r²SCAN perturbation theory to third order, for the electrons at low frequency with the ions held", "program": "The DFT code, with our own scripts for the figures over directions", "known_error": "In our tests on CdTe, ZnGeP₂, GaAs and ZnO, whose gaps in r²SCAN are under 1.5 eV, the largest entries were 1.2, 1.2, 1.35 and 3.2 times those measured with infrared light (ZnO's by Zu et al., arXiv:2304.14532), and a smaller entry was far rougher."}, "notes": ["The response has local fields but no excitons, and keeps r²SCAN's own gap, which is about 1.3 eV on its k-mesh, though a mesh can miss the band edges.", "d is half of χ⁽²⁾, in Voigt's notation with x, y and z along a, b and c. Symmetry, and Kleinman's at low frequency, gives the entries that aren't listed, and all change sign in the inverted crystal.", "A powder's d is Kurtz and Perry's root mean square over orientations, which ignores phase matching. The largest d is a size, without its sign.", "Miller's ratio is the powder's d over the cube of the mean linear susceptibility.", "A direction in square brackets is a lattice vector's.", "The remaining notes are on the crystal's structure and ground state.", "r²SCAN puts Cu's and Ag's filled d levels too high, so such a compound's gap is typically 0.6 to 1.1 eV too narrow, and can close."], "caution": "The crystal's structure or ground state is in some doubt; see the notes after the results.", "values": {"powder_d_pm_per_V": 29.2, "largest_d_with_pump_and_harmonic_polarised_alike_pm_per_V": 39.9, "light_polarised_for_that_d": "along [221]", "d_pm_per_V": {"d14": -34.6}, "refractive_indices_for_light_polarised": {"across c": 2.661, "along c": 2.651}, "miller_ratio_pm_per_V": 0.131}, "structure": {"cell": {"a": 5.823, "c": 11.212}, "sites": [["Ag", "2a", 0, 0, 0], ["Zn", "4d", 0, 0.5, 0.25], ["Ga", "2b", 0, 0, 0.5], ["Se", "8i", 0.2346, 0.2346, 0.3707]], "relaxed_in": "r²SCAN", "starting_structure": "a calculated one from the Materials Project"}, "ground_state": {"method": "r²SCAN", "program": "dft", "energy_above_hull_meV_per_atom": 9, "magnetic_order": "none"}, "notes_on_the_results": {"notes": ["The remaining notes are on the crystal's structure and ground state.", "Learned potentials relaxed some other structures of this formula and put them higher, and DFT didn't calculate them, so one may still be lower."]}, "run_times": {"this_property": ["r²SCAN DFPT Raman tensors and χ⁽²⁾ with their ground state (8 atoms, 4×4×4 k-mesh, 8×8×8 k-mesh for the density and further k-points of its own for the field's response): 4.0 min on 16 vCPUs (AMD EPYC)."]}}